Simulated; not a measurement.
{"formula": "PuOBr2", "space_group": "Immm", "property": "effective masses", "method": {"name": "r²SCAN+rVV10 without spin–orbit coupling or phonons, as the bare bands' conductivity masses, averaged over each edge's carriers at 300 K", "program": "The DFT code and BoltzTraP2 26.3.1"}, "notes": ["The layers lie in the ab plane.", "A carrier's mass is the harmonic mean over directions.", "The distance to the next band is the least at one k-point, among the states within 0.1 eV of the edge.", "A density-of-states mass is that of one band with both spins which would hold as many carriers.", "The moments are held in their order, which a real crystal may have lost at 300 K. Another order, even of nearly the same energy, can halve or double a heavy mass.", "Values are capped at 50 mₑ. A heavier mass is only rough, and the interpolation's noise can make it far too light.", "In reality an actinide's 5f bands are much changed by spin–orbit coupling and by correlation, which are left out, so the figures for any edge that is made of them are only a rough guide.", "Coordinates of k are in the reciprocal axes of the conventional cell.", "The remaining notes are on the crystal's structure and ground state.", "A partly filled 5f shell has several states in r²SCAN, and a calculation can end in one that is up to 0.1 eV per atom above the lowest, with another gap and another ranking of the magnetic orders.", "r²SCAN puts the filled 5f levels of plutonium too high and the empty ones too low, so the real gap may be much wider than r²SCAN's, as it was by 1.5 to 2 eV in our tests of three dioxides.", "With spin–orbit coupling a gap in r²SCAN+rVV10 is usually too narrow, so it needn't be nearer the real one than the gap without.", "r²SCAN+rVV10 can choose the wrong magnetic order, or give one to a crystal that really has none."], "caution": "Some of these results are doubtful; see the notes after them.", "values": {"electron_mass_mₑ": 3.4, "electron_masses_by_direction_mₑ": {"along a": 1.3, "along b": 12, "along c": "over 50"}, "electron_mass_within_layers_mₑ": 2.3, "electron_density_of_states_mass_mₑ": 8.0, "effective_density_of_conduction_states_at_300_K_per_cm3": 5.7e+20, "conduction_bottom_at": "zone-boundary point k = (0.5, 0.5, 0)", "distance_to_the_next_conduction_band_of_its_spin_eV": 0.05, "distance_to_the_conduction_bottom_of_the_other_spin_eV": 1.36, "hole_mass_mₑ": 3.5, "hole_masses_by_direction_mₑ": {"along a": 1.2, "along c": "over 50", "along b": "over 50"}, "hole_mass_within_layers_mₑ": 2.4, "hole_density_of_states_mass_mₑ": 10, "effective_density_of_valence_states_at_300_K_per_cm3": 7.9e+20, "valence_top_at": "zone-boundary point k = (0, 0.5, 0.5)", "distance_to_the_next_valence_band_of_its_spin_eV": 0.0, "distance_to_the_valence_top_of_the_other_spin_eV": 0.89}, "structure": {"cell": {"a": 4.109, "b": 4.341, "c": 12.35}, "sites": [["Pu", "2a", 0, 0, 0], ["O", "2b", 0, 0.5, 0.5], ["Br", "4j", 0.5, 0, 0.3485]], "relaxed_in": "r²SCAN+rVV10", "starting_structure": "a calculated one from the Open Quantum Materials Database"}, "ground_state": {"method": "r²SCAN+rVV10", "program": "dft", "energy_above_hull_meV_per_atom": 95, "magnetic_order": "ferromagnetic", "kind_of_order_is_decided_in_this_method": false}, "notes_on_the_results": {"notes": ["Electrons, whose edge lies at the zone-boundary point k = (0.5, 0.5, 0): 1.28 mₑ along a, 12.2 along b and 180 along c, with a harmonic mean of 3.45. Within the layers the mass runs from 1.28 mₑ along a to 12.2 along b, with a harmonic mean of 2.31. Their density-of-states mass, that of one band with both spins which would hold as many carriers as all their valleys do, is 8.00 mₑ. At the edge's own wavevector, the next band of its spin lies 0.08 eV higher. Among the states within 0.1 eV of the edge, that vertical distance falls to about 0.05 eV. The other spin's edge lies about 1.36 eV higher.", "Holes, whose edge lies at the zone-boundary point k = (0, 0.5, 0.5): 1.21 mₑ along a, 60 along c and 65 along b, with a harmonic mean of 3.49. Within the layers the mass runs from 1.21 mₑ along a to 65 along b, with a harmonic mean of 2.38, or 2.36 with the heavier counted as 50. Their density-of-states mass, that of one band with both spins which would hold as many carriers as all their valleys do, is 9.97 mₑ. At the edge's own wavevector, the next band of its spin lies 0.02 eV lower. Among the states within 0.1 eV of the edge, that vertical distance falls to zero. The other spin's edge lies about 0.89 eV lower.", "The gap of these bands, 0.70 eV, is well under HSE06's, 2.15, so their edges may be other states than the real ones, or have other shapes.", "The remaining notes are on the crystal's structure and ground state.", "The crystal's relaxation began in space group C2/m with 4 atoms in the primitive cell, and ended within 0.03 Å of the higher symmetry of space group Immm.", "The ground state's moments on plutonium are the spins alone, without the orbital moments that spin–orbit coupling brings. The real moments on plutonium, and their order, may be quite different, or they may vanish.", "The magnetic order is undecided, since the lowest states are too close to rank with confidence."], "on_the_method": {"known_error": "We have no test on magnets or on bands as narrow as its electrons' and holes', whose masses depend strongly on the functional, and whose real carriers often hop as small polarons."}}, "run_times": {"this_property": ["r²SCAN+rVV10 single point with band energies, 2 runs (4 atoms, 392 k-points, spin-polarised): 54 s (bands at 93 k-points) and 58 s (bands at 2 k-points) on 4 vCPUs (Intel Xeon).", "r²SCAN+rVV10 single point with band energies, 4 runs (4 atoms, 392 k-points, spin-polarised): from 20 s (bands at 257 k-points) to 31 s (bands at 320 k-points) on 16 vCPUs (Intel Xeon), summing to 1.8 min.", "BoltzTraP2, band interpolation and Boltzmann transport (4 atoms, 6 bands, 603 irreducible k-points): 13 s on 4 vCPUs (Intel Xeon).", "Together these used 37 vCPU-minutes."]}}